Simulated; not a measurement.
{"formula": "YMg2Ge", "space_group": "P4/mmm", "property": "optical response and colour of a metal", "method": {"name": "r²SCAN", "program": "dft", "known_error": "In our tests on 21 metals, its reflectance near 633 nm missed the measured one by 4 percentage points in the median, but by 19 to 28 in copper, TiN and AuAl₂, and in an earlier test by 38 in VN."}, "notes": ["The spectrum is that of independent particles, without local fields or spin–orbit coupling. The free electrons' damping isn't calculated, but taken as 0.1 eV. The transitions between bands are smeared by 0.1 eV, and their lifetimes, which would smooth peaks and dips, are left out.", "A reflectance is a flat surface's at normal incidence, and the colour is that of its mirror reflection in daylight. They and ε are means over polarisations. The film is free-standing and has that mean ε, and the sunlight is AM1.5G. The sphere is far smaller than the wavelength, and a value for a range is a mean over photon energy. The dip is the lowest clear local minimum from 390 to 750 nm, and its place is only rough.", "The lowest plasmon is taken as the first energy at which ε₁ rises through zero with an ε₂ under 2, or under 5 if that zero is sharp. The strongest peak of energy loss can lie far higher. Over 8 eV ε₁ often grazes zero, so the plasmon can be many eV wide, and another zero could have counted. Its energy hasn't been tested against measurement."], "values": {"unscreened_plasma_energy_of_free_electrons_eV": 5.16, "least_unscreened_plasma_energy_over_polarisations_eV": 4.77, "polarisation_of_plasmon_and_onset": "across c", "lowest_plasmon_eV": 13.75, "interband_onset_eV": null, "reflectance_percent": {"450 nm": 60, "550 nm": 58, "633 nm": 52, "650 nm": 52}, "permittivity_at_633_nm": {"ε1": 8.9, "ε2": 19}, "dip_in_reflectance": {"wavelength_nm": 740, "reflectance_percent": 50}, "interband_ε2": {"0.5 eV": 18, "0.75 eV": 19, "1 eV": 19, "1.25 eV": 17, "1.5 eV": 15, "2 eV": 20, "3 eV": 12, "5 eV": 7.2}, "colour_CIELAB": {"L*": 80, "a*": -3, "b*": -2, "C*": 4}, "sunlight_absorbed_by_an_opaque_piece_percent": 42, "daylight_through_a_10_nm_film_percent": 18, "width_of_hyperbolic_range_eV": 0.0, "absorption_of_a_small_sphere_in_water_um2_per_um3": {"400 to 700 nm": 15, "700 to 1350 nm": 6.7}, "mean_interband_ε2_from_800_to_2500_nm": 18}, "structure": {"cell": {"a": 4.31, "c": 4.676}, "sites": [["Y", "1a", 0, 0, 0], ["Mg", "2e", 0, 0.5, 0.5], ["Ge", "1c", 0.5, 0.5, 0]], "relaxed_in": "r²SCAN", "starting_structure": "a calculated one from the Alexandria database"}, "ground_state": {"method": "r²SCAN", "program": "dft", "energy_above_hull_meV_per_atom": 155, "magnetic_order": "none"}, "notes_on_the_results": {"notes": ["The free electrons' plasma energy is 5.16 eV (5.3 across c and 4.8 along c). The plasmon is given for light polarised across c, where the crystal conducts best. With the transitions between bands, the lowest plasmon lies at 13.75 eV, where that polarisation's ε₁ rises through zero and ε₂, with the free electrons' part, is 0.12.", "Up to 8 eV, the mean ε₂ of the transitions between bands has a local peak of 27 at 2.2 eV. For light polarised across c, the ε₂ of the transitions between bands is already over 1 at 0.3 eV, the lowest energy that is looked at, so no onset is given. A clear window, in which it stays under 1 just above the plasmon, is looked for only where the plasmon lies under 5 eV.", "At 633 nm, by axis, ε is −0.56 + 18i across c and 28 + 22i along c.", "The absorption of a small sphere of it in water has no strong, clear peak between 0.5 and 5 eV, but rises to 71 μm² per μm³ by 5 eV. The sphere's plasmon needs ε₁ near −3.5 and a small ε₂.", "From 1.03 eV to 2.29 eV, ε₁ is negative for one polarisation and positive for another. But to count as hyperbolic it has to be larger in size than ε₂ in both, and no such range is 0.05 eV wide. Within that stretch it comes nearest at 1.18 eV, where ε is −9.4 + 23i across c and 4.7 + 11i along c."]}, "run_times": {"this_property": ["r²SCAN single point with independent-particle optics (4 atoms, 686 k-points, 55 bands, k·p interpolation between the k-points): 47 s on 4 vCPUs (Intel Xeon)."]}}